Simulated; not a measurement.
{"step": "CH3CH(O)CHN(CH2)CH2* → CH3CHCHN(CH2)CH2* + O*", "face": "NiSi₂(111)", "about": "Part of a network of reactions for the thermal atomic layer deposition of NiSi2 on itself. The slab was cut from the crystal at rev-vdW-DF2's lattice (a = 5.437 Å), and is 10.9 Å thick, with its lowest 50% of atoms held and Si outermost. In rev-vdW-DF2 it had the lowest surface energy of 18 endings of 9 low-index faces that aren't polar, each in its smallest cell, at chemical potentials midway between those of the film's equilibria with its two neighbouring solids. In rev-vdW-DF2's tests of this slab with Cl, CO and an adatom, a finer k-mesh than the energies' moved an energy of adsorption by up to 0.02 eV (2.5%), a wider cell (where the site was the same) by 0.009 eV (1.1%), and more held layers by 0.01 eV (1.2%), where the percentages are of those energies' mean size.", "method": "Plane-wave PAW DFT in our DFT code. rev-vdW-DF2 made the structures and vibrations, from starts that learned potentials proposed, and r²SCAN+rVV10, optB88-vdW and RPBE are single points on those structures. optB88-vdW is close kin to rev-vdW-DF2, so their agreement shows little, and RPBE has no dispersion, so it binds large fragments too weakly. A star marks what is adsorbed. Each fragment is alone in its cell on a clean face, where a film that grows is crowded and rough. Energies are electronic, with no zero-point energy unless they say so. The slab is Ni36Si72, with its lowest 54 atoms held, in a cell of 1.15 nm² by 30 Å, with a dipole correction. Its k-mesh is 2×2 shifted for structures and 3×3 shifted for energies, which are extrapolated from a Gaussian smearing of 0.2 eV. Each energy had a search for lower electronic states. rev-vdW-DF2's also tested for a magnet, and the other methods have spin only where it found one. Wavenumbers are with the slab held still, so by the reduced mass the stretch of a bond to one of its atoms is too low, by up to about half where that atom is much the lighter. Reactants and products are each at their lowest found, and apart, from runs that aren't among those timed here. Atoms count as bonded within 1.22 times the sum of their covalent radii plus 0.1 Å, and hollows of different stacking aren't told apart.", "search": "The learned potential PET-MAD began 18 scans and 40 guesses with the bonds half made, and refined the lowest, which it also tried at 24 other places. Another learned potential climbed from 32 copies of the lowest tops. DFT tried 4 of the lowest paths, and a lower one may exist. Moves between sites and conformers are taken to be faster than the step. One calculator jumped between all these structures, which is the likely cause of any warning on its trajectory's energy.", "known_errors": ["Against 15 barriers of small molecules on Ru, Rh, Ir and NiAl, derived from measurements (three are those of functionals that match molecular beams, one of them RPBE), the mean absolute error was 0.41 eV (46% of the mean size) in rev-vdW-DF2, 0.50 (55%) in r²SCAN+rVV10, 0.35 (39%) in optB88-vdW and 0.16 (18%) in RPBE. On average rev-vdW-DF2 put the 7 from the gas 0.56 eV (77%) too low, the 5 splittings on the surface 0.29 eV (31%) too low and the 3 recombinations 0.28 eV (22%) too high. In rev-vdW-DF2, 29 differences between them of over 0.2 eV (0.87 on average) were 58% off, and 86% had the right sign. So rev-vdW-DF2 missed our pass mark (0.2 eV and 25%, with differences under 50% off and 85% right in sign). RPBE met it. Trends between faces are barely tested. No measured case had a halogen, a precursor or a large ligand, or was on Mo or a silicide.", "A random 162 steps were searched again on PET-MAD alone, about three times as hard and from another seed. In rev-vdW-DF2 its top was over 0.1 eV lower (about 14% of a typical barrier) in 24, and that much higher in 11. Only 10 of the lower ones were converged saddles that lead to the products, and those were at most 0.5 eV lower.", "As a test of the program alone, VASP made r²SCAN+rVV10 single points on the same structures for 1099 steps of smaller fragments without spin. Its barriers differed from our DFT code's by a mean 0.004 eV (0.6% of their mean size), and by at most 0.03."], "outcome": "The top is a saddle that was converged on DFT's forces, with a negative curvature along its mode. DFT relaxations from its two sides gave the structures before and after it. Those could stop at 0.05 eV/Å, so either may be a shelf and no true minimum.", "top_above_the_reactants_eV": {"rev-vdW-DF2": 1.05, "r²SCAN+rVV10": 1.07, "optB88-vdW": 1.04, "RPBE": 1.2, "range": "0.16 eV, 15% of their mean size (0.03 eV without RPBE)"}, "reaction_energy_eV": {"rev-vdW-DF2": 0.14, "r²SCAN+rVV10": 0.13, "optB88-vdW": 0.09, "RPBE": 0.03, "range": "0.11 eV, of values near zero (0.05 eV without RPBE)", "signs": "too near zero to tell"}, "rates": {"about": "By transition-state theory, at kT/h over the highest in free energy of the top and the two sides, with no tunnelling, diffusion or count of equivalent paths. Where two fragments meet, a constant is per site, and is to be multiplied by both coverages. The adsorbate's atoms vibrate harmonically on a rigid slab, with imaginary modes and those under 50 cm⁻¹ raised to that, which understates the entropy of what is loosely bound.", "°C": [200, 300, 400], "forward": {"rev-vdW-DF2_zero_point_change_to_the_top_eV": -0.08, "rev-vdW-DF2_prefactor_over_the_top_at_300_°C_per_s": "2.3e+13", "log10_rate_constant_per_s": {"rev-vdW-DF2": [2.9, 4.8, 6.2], "r²SCAN+rVV10": [2.7, 4.7, 6.0], "optB88-vdW": [3.0, 4.9, 6.2], "RPBE": [1.3, 3.5, 5.0], "range": [1.7, 1.4, 1.2], "range_without_RPBE": [0.3, 0.2, 0.2]}}, "backward": {"rev-vdW-DF2_zero_point_change_to_the_top_eV": -0.03, "rev-vdW-DF2_prefactor_over_the_top_at_300_°C_per_s": "1.4e+12", "log10_rate_constant_per_s": {"rev-vdW-DF2": [2.9, 4.5, 5.6], "r²SCAN+rVV10": [2.5, 4.2, 5.4], "optB88-vdW": [2.4, 4.1, 5.3], "RPBE": [0.0, 2.2, 3.7], "range": [2.9, 2.3, 1.9], "range_without_RPBE": [0.5, 0.4, 0.3]}}}, "in_rev-vdW-DF2": {"apart": {"CH3CH(O)CHN(CH2)CH2*": "C to 1 Si (×3); O to 1 Si", "CH3CHCHN(CH2)CH2*": "C to 1 Si (×3)", "O*": "O to 1 Si"}, "along_the_path": {"before": {"eV_against_the_top_on_the_structures_mesh": -0.88, "parting_C10–O16_Å": 1.44, "bonded": "C to 1 Si (×3); O to 1 Si"}, "top": {"eV_against_the_top_on_the_structures_mesh": 0.0, "parting_C10–O16_Å": 2.02, "bonded": "C to 1 Si (×3); O to 1 Ni and 1 Si"}, "after": {"eV_against_the_top_on_the_structures_mesh": -1.08, "parting_C10–O16_Å": 2.94, "bonded": "C to 1 Si (×3); O to 1 Ni and 1 Si"}}, "at_the_top": {"bonds_to_the_slab_Å": {"C1–Si(s)": [1.98], "C5–Si(s)": [1.99], "C8–Si(s)": [2.28], "O16–Si(s)": [1.66], "O16–Ni(s)": [2.09]}, "own_bonds_Å": {"C1–N4": 1.45, "N4–C5": 1.46, "N4–C8": 1.41, "C8–C10": 1.43, "C10–C12": 1.49}, "bader_charge_e": -2.08, "bader_charges_e": {"C1": -0.2, "N4": -1.03, "C5": -0.21, "C8": 0.17, "C10": 0.12, "C12": 0.03, "O16": -1.29}, "work_function_eV": {"clean": 4.74, "with_it": 3.69}, "d_band_centre_of_the_bonded_atoms_when_clean_eV": -2.67, "largest_move_of_a_slab_atom_Å": 0.17, "wavenumbers_cm-1": "308i 88 119 142 169 174 234 246 288 326 383 417 485 496 528 540 547 702 728 777 845 923 944 999 1039 1087 1118 1142 1159 1165 1218 1301 1332 1350 1385 1398 1408 1423 1455 2922 2922 2961 2977 2984 3014 3016 3025 3082", "structure_Å": "C1 0.00 0.00 1.86; H2 0.07 0.95 2.41; H3 0.78 -0.68 2.23; N4 -1.30 -0.62 2.03; C5 -1.41 -2.06 1.90; H6 -2.33 -2.40 2.40; H7 -0.55 -2.53 2.40; C8 -2.46 0.17 2.07; H9 -3.35 -0.40 2.37; C10 -2.42 1.50 2.58; H11 -1.54 1.83 3.13; C12 -3.70 2.19 2.93; H13 -3.67 3.26 2.65; H14 -3.84 2.14 4.02; H15 -4.57 1.74 2.43; O16 -1.51 2.51 1.09; Si(s) 0.45 0.39 -0.03; Si(s) -1.46 -2.76 0.04; Si(s) -3.36 0.42 -0.02; Ni(s) -1.47 1.56 -0.76; Si(s) -1.50 3.85 0.10"}}, "notes_on_the_results": {"doubts": ["The minimum just after the top lies 0.23 eV below the products apart, so the way back from there is that much higher."]}, "run_times": ["a search for a fragment's poses with the learned potential PET-MAD (124 atoms): 1,156 s on 16 vCPUs (Intel Xeon).", "a search for a step's saddles with the learned potential PET-MAD (124 atoms): 2,187 s on 16 vCPUs (AMD EPYC).", "rev-vdW-DF2 search for a saddle and its ends in our DFT code, with the learned potential PET-MAD choosing the steps, 2 runs (124 atoms): 1,529 to 3,304 s each on 16 vCPUs (Intel Xeon).", "rev-vdW-DF2 relaxation of a slab in our DFT code (108 atoms): 33 s on 16 vCPUs (AMD EPYC).", "rev-vdW-DF2 single point on a slab in our DFT code, with a search for lower electronic states, 3 runs (108 to 124 atoms): 26 to 338 s each on 16 vCPUs (AMD EPYC).", "r²SCAN+rVV10 single point on a slab in our DFT code, with a search for lower electronic states, 2 runs (108 to 124 atoms): 154 to 892 s each on 16 vCPUs (AMD EPYC, Intel Xeon).", "optB88-vdW single point on a slab in our DFT code, with a search for lower electronic states, 2 runs (108 to 124 atoms): 47 to 83 s each on 16 vCPUs (AMD EPYC).", "RPBE single point on a slab in our DFT code, with a search for lower electronic states, 2 runs (108 to 124 atoms): 34 to 47 s each on 16 vCPUs (AMD EPYC).", "searches for saddles and their ends with a learned potential, and not DFT (124 atoms): 8 s on one shared H100.", "rev-vdW-DF2 force constants of an adsorbate by finite differences in our DFT code, 3 runs (124 atoms): 655 to 1,261 s each on 16 vCPUs (AMD EPYC, Intel Xeon)."]}